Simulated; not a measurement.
{"formula": "HfAu3", "space_group": "Pmmn", "property": "the formation energy and the cohesive energy", "method": {"name": "the RPA on formation and cohesion, starting from the crystal as relaxed in r²SCAN", "program": "VASP 6.6.1", "as_run": ["VASP calculated the energy by the RPA, with exact exchange, on r²SCAN's orbitals, for the structure that r²SCAN relaxed, and moved no atom."], "by_quantity": ["formation energy, cohesive energy: RPA"], "in_general": "Exact exchange plus correlation in the random-phase approximation (RPA), on r²SCAN's orbitals, for the relaxed crystal, its elements and most free atoms, without vibrations. It takes metals and magnets. In our tests it missed 41 measured formation enthalpies by 0.05 eV per atom on average, and r²SCAN by 0.07. Twelve light insulators' cohesive energies were 0.1 to 0.4 eV per atom below the measurements in Goldzak et al. (2022). VASP gives the exchange and correlation energies. In a second check, our DFT code repeats them for the crystal and most elements, but no free atom. Our own scripts combine and extrapolate runs with several cutoffs, k-meshes, boxes and frozen cores.", "caveats": ["The error is judged from the changes with the k-mesh and from tests against a second program. The cohesive energy's error also has an allowance for the free atoms, which is largest, and partly a guess, for an open d shell. Both errors leave out the RPA's own error.", "The RPA's orbitals, r²SCAN's and not PBEsol's, were chosen here partly because they matched measured energies and volumes slightly better, in tests that may have included this crystal."]}, "notes": ["VASP calculated the energy by the RPA, with exact exchange, on r²SCAN's orbitals, for the structure that r²SCAN relaxed, and moved no atom.", "The error is judged from the changes with the k-mesh and from tests against a second program. The cohesive energy's error also has an allowance for the free atoms, which is largest, and partly a guess, for an open d shell. Both errors leave out the RPA's own error. The calculations went as far as 48 k-points for HfAu₃, with reduced cutoffs on the finest mesh."], "structure": {"origin_choice": 2, "cell": {"a": 4.825, "b": 6.06, "c": 4.915}, "sites": [["Hf", "2a", 0.25, 0.25, 0.1605], ["Au", "2b", 0.25, 0.75, 0.1558], ["Au", "4e", 0.25, 0.5021, 0.6633]], "relaxed_in": "r²SCAN", "starting_structure": "a calculated one from the Materials Project"}, "values": {"formation_energy_by_the_RPA_in_eV_per_atom": -0.46, "cohesive_energy_by_the_RPA_in_eV_per_atom": 4.51}, "notes_on_the_results": {"notes": ["Formation energy by the RPA: −0.46 ± 0.03 eV per atom, from hcp Hf (space group P6_3/mmc) and fcc Au (space group Fm-3m), whose energies were found beforehand. Solid Hf and Au are as r²SCAN+rVV10 relaxed them.", "r²SCAN itself gives a formation energy of −0.506 eV per atom.", "Cohesive energy by the RPA: 4.51 ± 0.11 eV per atom, from free atoms, without zero-point motion. For comparison, it gives 6.3 ± 0.3 for hcp Hf and 3.29 for fcc Au, in eV per atom.", "r²SCAN itself gives a cohesive energy of 4.66 eV per atom. On the same structure as the RPA, exact exchange alone gives 1.5 eV per atom. All of these leave out spin–orbit coupling, which lowers a free atom of Hf, whose shell is open. That alone would make a measured cohesive energy lower."], "on_the_method": {"uncertainty_of_the_calculation": {"formation energy": "0.03 eV per atom", "cohesive energy": "0.11 eV per atom"}}}, "run_times": {"this_calculation": ["Choice of k-meshes: 1 s on 4 vCPUs (AMD EPYC).", "VASP, r²SCAN ground state (8 atoms, 12×12×12 k-mesh): 8.2 min on 16 vCPUs (Intel Xeon).", "VASP, RPA@r²SCAN total energy with its ground state (8 atoms, 2×2×2 k-mesh, 400 eV cutoff, all bands, 267 eV response cutoff): 32 min on 32 vCPUs (AMD EPYC).", "VASP, RPA@r²SCAN total energy at reduced cutoffs with its ground state (8 atoms, 2×2×2 k-mesh, 320 eV cutoff, bands to 204 eV, 139 eV response cutoff): 6.3 min on 16 vCPUs (Intel Xeon).", "VASP, RPA@r²SCAN total energy at reduced cutoffs with its ground state, 2 runs (8 atoms, 320 eV cutoff, bands to 204 eV, 139 eV response cutoff): 16 min (24 k-points) and 38 min (48 k-points) on 32 vCPUs.", "Together these used 50 vCPU-hours."]}}